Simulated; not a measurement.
{"material": "amorphous Al₅₇B₂₉Si₁₄ oxynitride with 36% N", "family": "silicate glasses and oxynitrides", "design": {"base": "Al", "second": "B", "second_percent": 29, "third": "Si", "third_percent": 14, "fourth": null, "fourth_percent": 0, "nitrogen": 36}, "nominal_atomic_percent": {"Al": 24.46, "B": 12.44, "N": 20.55, "O": 36.54, "Si": 6.01}, "method": "One cell of this glass, which learned potentials quenched from the melt and DFT then relaxed. One cell's values scatter about the glass's. Springs kept the hot anions from pairing. So fast a quench leaves more disorder than a real glass has, and the composition may really crystallise or unmix. VASP then calculated the cells in r²SCAN+rVV10 at one k-point, without spin. A cell counts as relaxed if no force is over 0.15 eV/Å. A learned potential proposes how the ions follow a strain or a field, and directions in which it slides are pinned. That can leave one cell's modulus a fifth too high. The moduli are Voigt's averages, an upper bound. Neighbours are counted within 1.32 times the cation's usual distance to its three nearest anions, and their means are over the cations. The mean bond length averages each kind of bond's median. The formation energy is from the elements' crystals and molecules, whose runs had their own cutoff and k-meshes, with no correction. The electrons' responses are plain r²SCAN's. The spectrum is of independent electrons on a finer mesh, with the empty bands raised by HSE06's shift. Tauc's line is fitted where α is 30,000 to 200,000 per cm, and no gap is given where it ends well below the cells' lowest transitions. The index is at 633 nm, from ε∞ in a finite field, with that spectrum's dispersion.", "check_against_measurements": {"summary": "Against measurements on dense films and bulk glasses of oxides and oxynitrides, this method's mean error, and its root-mean-square error in a change, were: density 1% low and 5% (45 cases); Young's modulus 18% low and 21% (29 cases); index 1% high and 3% (34 cases); dielectric constant κ 3% low and 37% (76 cases); Tauc gap 13% low and 23% (31 cases, and 1 with no value). Over amorphous materials of all sorts, they were 1% high and 2% for 50 bond lengths, and 1% high and 13% for 53 coordination numbers. No formation energy or thermal conductivity was compared.", "properties": {"density": {"bar": "met", "least_change_taken_as_resolved": "12%"}, "Young's modulus": {"bar": "missed, with an error in a change of 21% (23% among films), against a bar of 11% and 64% for predicting no change", "least_change_taken_as_resolved": "26%"}, "refractive index": {"bar": "missed, with an error in a change of 4.1% among films, against a bar of 3.5% and 19% for predicting no change", "least_change_taken_as_resolved": "7%"}, "dielectric constant κ": {"bar": "missed, with an error in a change of 37% (45% among films), against a bar of 15% and 90% for predicting no change", "least_change_taken_as_resolved": "45%"}, "Tauc gap": {"bar": "missed, with an error in a change of 23%, against a bar of 9% and 39% for predicting no change", "least_change_taken_as_resolved": "26%"}, "mean bond length": {"bar": "missed, with an error in a change of 2.7% among films, against a bar of 2% and 22% for predicting no change", "least_change_taken_as_resolved": "4%"}, "mean coordination number": {"bar": "missed, with an error in a change of 13% (15% among films), against a bar of 10% and 69% for predicting no change", "least_change_taken_as_resolved": "17%"}}}, "caution": "Some of these results are doubtful; see the notes after them.", "atoms_in_the_cell": {"Al": 24, "B": 13, "N": 21, "O": 36, "Si": 6}, "density_g_per_cm3": 2.709, "youngs_modulus_gpa": 136.192, "mean_coordination": 3.86, "mean_bond_length_angstrom": 1.715, "formation_energy_ev_per_atom": -2.256, "static_dielectric_constant": 7.011, "refractive_index": 1.744, "tauc_gap_ev": 5.016, "bulk_modulus_gpa": 102.165, "shear_modulus_gpa": 53.29, "electronic_dielectric_constant": 2.978, "hse06_gap_between_levels_at_gamma_ev": 4.333, "failures": [], "structure_from_the_learned_potential": {"cubic_cell_side_angstrom": 10.417, "positions_angstrom": {"Al": [[10.408, 7.997, 4.937], [5.199, 3.829, 8.683], [6.554, 0.665, 2.382], [1.548, 7.604, 0.314], [8.157, 4.498, 9.126], [7.243, 7.519, 10.009], [6.36, 2.862, 0.868], [10.206, 2.226, 9.375], [3.022, 9.54, 9.018], [2.437, 7.095, 3.472], [1.376, 6.857, 7.722], [6.916, 7.606, 5.206], [3.812, 9.548, 1.431], [0.871, 4.934, 5.294], [8.067, 4.863, 4.881], [8.715, 7.0, 7.34], [1.316, 3.022, 1.474], [2.712, 9.902, 4.137], [9.324, 2.692, 6.396], [4.343, 6.827, 8.477], [0.867, 0.352, 1.598], [5.139, 1.014, 7.589], [4.313, 4.478, 0.744], [10.282, 6.102, 2.466]], "B": [[4.855, 5.921, 4.26], [3.313, 5.903, 5.984], [4.708, 8.274, 3.798], [5.474, 10.006, 5.444], [0.191, 5.183, 9.592], [5.658, 3.806, 3.179], [4.143, 1.723, 9.962], [8.419, 7.063, 3.093], [5.643, 9.251, 8.565], [7.071, 3.533, 6.768], [6.963, 5.54, 1.934], [1.12, 1.045, 7.708], [1.703, 5.186, 1.643]], "N": [[7.566, 0.675, 3.95], [0.855, 6.334, 9.441], [8.086, 9.096, 0.127], [4.358, 2.22, 8.65], [2.641, 4.254, 1.287], [5.576, 7.144, 4.088], [3.407, 5.945, 4.558], [5.52, 1.039, 5.834], [0.369, 2.127, 7.571], [6.655, 10.401, 8.53], [5.888, 4.489, 1.865], [9.249, 7.492, 2.013], [6.532, 9.178, 6.013], [1.608, 6.599, 1.858], [5.829, 2.408, 3.215], [9.876, 4.071, 9.681], [5.72, 7.934, 9.024], [7.489, 3.13, 5.444], [7.974, 5.639, 3.089], [7.179, 1.309, 0.801], [4.474, 9.466, 4.559]], "O": [[1.784, 0.027, 8.088], [4.407, 5.247, 9.507], [3.053, 8.524, 0.125], [7.01, 6.357, 0.879], [8.986, 1.034, 9.325], [3.626, 0.48, 10.293], [1.995, 5.645, 6.533], [9.673, 4.403, 5.699], [3.775, 8.051, 2.751], [10.39, 7.21, 6.668], [8.53, 8.679, 7.619], [0.504, 9.031, 0.473], [9.946, 9.656, 4.99], [5.399, 9.905, 1.928], [4.569, 2.647, 0.555], [2.067, 0.862, 4.976], [1.699, 8.411, 4.433], [0.401, 4.518, 1.929], [2.763, 7.804, 8.224], [5.889, 3.991, 7.126], [9.683, 10.289, 2.125], [8.174, 3.485, 7.649], [9.974, 1.816, 4.867], [5.482, 4.666, 4.262], [1.601, 3.502, 4.696], [8.471, 7.771, 4.275], [7.681, 6.213, 6.085], [1.039, 1.876, 2.754], [4.303, 6.131, 6.865], [2.396, 10.196, 2.341], [0.39, 6.271, 4.186], [0.875, 1.752, 0.319], [6.688, 3.807, 9.773], [8.17, 6.257, 8.861], [4.458, 9.791, 7.997], [8.469, 0.735, 6.467]], "Si": [[6.522, 1.859, 4.706], [1.155, 2.013, 4.384], [7.608, 9.885, 7.133], [7.722, 0.288, 9.996], [8.952, 0.442, 4.837], [9.387, 8.981, 1.198]]}}, "structure_relaxed_by_dft": {"cubic_cell_side_angstrom": 10.384, "positions_angstrom": {"Al": [[10.37, 7.968, 4.933], [5.145, 3.813, 8.662], [6.55, 0.646, 2.348], [1.529, 7.573, 0.319], [8.123, 4.466, 9.103], [7.232, 7.504, 9.969], [6.331, 2.864, 0.9], [10.217, 2.216, 9.32], [3.003, 9.507, 8.989], [2.402, 7.052, 3.467], [1.373, 6.844, 7.688], [6.885, 7.576, 5.214], [3.805, 9.485, 1.43], [0.883, 4.915, 5.28], [8.064, 4.845, 4.876], [8.685, 6.974, 7.326], [1.32, 3.013, 1.466], [2.68, 9.857, 4.138], [9.3, 2.669, 6.378], [4.327, 6.811, 8.456], [0.892, 0.35, 1.572], [5.096, 1.039, 7.555], [4.298, 4.489, 0.754], [10.179, 6.037, 2.472]], "B": [[4.847, 5.897, 4.254], [3.314, 5.867, 5.972], [4.692, 8.233, 3.776], [5.435, 9.97, 5.42], [0.19, 5.173, 9.543], [5.642, 3.802, 3.172], [4.102, 1.718, 9.944], [8.392, 7.074, 3.108], [5.622, 9.242, 8.534], [7.041, 3.497, 6.733], [6.956, 5.543, 1.935], [1.142, 1.042, 7.63], [1.685, 5.179, 1.65]], "N": [[7.531, 0.663, 3.922], [0.843, 6.334, 9.401], [8.067, 9.083, 0.122], [4.279, 2.212, 8.629], [2.632, 4.259, 1.3], [5.575, 7.114, 4.064], [3.403, 5.923, 4.551], [5.474, 1.043, 5.796], [0.397, 2.136, 7.513], [6.634, 0.015, 8.494], [5.867, 4.513, 1.873], [9.218, 7.506, 2.038], [6.494, 9.155, 6.001], [1.558, 6.577, 1.861], [5.823, 2.407, 3.171], [9.855, 4.05, 9.635], [5.702, 7.928, 8.998], [7.47, 3.112, 5.407], [8.005, 5.618, 3.083], [7.167, 1.321, 0.786], [4.439, 9.421, 4.543]], "O": [[1.758, 0.011, 8.063], [4.378, 5.248, 9.483], [3.043, 8.476, 0.121], [7.009, 6.367, 0.886], [8.986, 1.037, 9.275], [3.612, 0.461, 10.283], [1.99, 5.612, 6.527], [9.656, 4.386, 5.698], [3.759, 7.989, 2.727], [10.347, 7.187, 6.647], [8.499, 8.654, 7.592], [0.512, 9.023, 0.483], [9.937, 9.635, 4.954], [5.404, 9.833, 1.919], [4.55, 2.657, 0.559], [2.048, 0.847, 4.989], [1.693, 8.371, 4.434], [0.371, 4.476, 1.921], [2.762, 7.79, 8.17], [5.839, 3.89, 7.101], [9.661, 10.301, 2.116], [8.144, 3.463, 7.622], [9.938, 1.827, 4.816], [5.472, 4.637, 4.272], [1.62, 3.493, 4.68], [8.45, 7.746, 4.314], [7.636, 6.177, 6.088], [1.076, 1.86, 2.737], [4.311, 6.089, 6.855], [2.394, 10.137, 2.343], [0.405, 6.245, 4.176], [0.916, 1.744, 0.296], [6.641, 3.802, 9.747], [8.141, 6.233, 8.843], [4.431, 9.782, 7.969], [8.449, 0.746, 6.427]], "Si": [[6.487, 1.85, 4.673], [1.165, 2.009, 4.363], [7.584, 9.869, 7.105], [7.716, 0.306, 9.951], [8.931, 0.444, 4.787], [9.356, 8.979, 1.209]]}}, "notes_on_the_results": {"known_limit": "Over the 6 cells of amorphous Al₅₇B₂₉Si₁₄ oxynitride with 36% N, 7 of the 73 B atoms have only two neighbours. The learned potential's fast quench often leaves such atoms, so boron's coordination here, and the properties that depend on it, needn't be a real glass's."}, "run_times": ["melt and quench on the learned potential PET-MAD-S 1.6 (with VASP's single points, to correct its pressure), 6 runs (98 to 100 atoms): 6,647 to 7,516 s each on 4 vCPUs (AMD EPYC).", "r²SCAN+rVV10 relaxation in VASP, 6 runs (98 to 100 atoms): 219 to 442 s each on 16 vCPUs (AMD EPYC, Intel Xeon).", "r²SCAN response to a field in VASP, 4 runs (98 to 100 atoms): 471 to 742 s each on 16 vCPUs (AMD EPYC, Intel Xeon).", "r²SCAN+rVV10 force constants in VASP, 4 runs (98 to 100 atoms): 489 to 690 s each on 16 vCPUs (AMD EPYC, Intel Xeon).", "r²SCAN+rVV10 elastic constants in VASP, 6 runs (98 to 100 atoms): 529 to 982 s each on 16 vCPUs (AMD EPYC, Intel Xeon).", "HSE06 levels in VASP, 4 runs (98 to 100 atoms): 57 to 116 s each on 16 vCPUs (AMD EPYC, Intel Xeon).", "r²SCAN optical spectrum in VASP, 4 runs (98 to 100 atoms): 391 to 574 s each on 16 vCPUs (AMD EPYC, Intel Xeon)."]}